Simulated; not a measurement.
{"formula": "Sc2Pt4GeSi", "space_group": "Amm2", "property": "Bader charges", "method": {"name": "r²SCAN, with Bader's analysis of the density", "program": "our DFT code", "known_error": "In our tests on over 100 crystals, our DFT code's and VASP's mean charges of an element differed by 0.01 e in the median, and by about 0.3 e at most, in perchlorates, where our DFT code's match a calculation with all the electrons."}, "notes": ["A Bader charge is not an oxidation state: in a salt it's usually smaller, and in an alloy it also counts how the atoms share the space.", "Our own script averages the atoms' charges, and gives any maximum of the density on a bond between two like atoms of a non-metal or metalloid to those atoms.", "Electrons between the atoms, as in an electride, count as an atom's unless the density has a maximum there.", "The values leave out spin–orbit coupling."], "values": {"mean_charges_e": {"Sc": 1.7, "Pt": -1.14, "Ge": 0.28, "Si": 0.88}, "mean_basin_volumes_Å3": {"Sc": 10.3, "Pt": 21.3, "Ge": 13.4, "Si": 10.6}}, "structure": {"cell": {"a": 7.05, "b": 3.691, "c": 9.987}, "sites": [["Sc", "2a", 0, 0, 0], ["Sc", "2b", 0.5, 0, 0.0899], ["Pt", "4c", 0.2078, 0, 0.6788], ["Pt", "4c", 0.3036, 0, 0.4073], ["Ge", "2a", 0, 0, 0.2803], ["Si", "2b", 0.5, 0, 0.8092]], "relaxed_in": "r²SCAN", "starting_structure": "a calculated one from the Open Quantum Materials Database"}, "ground_state": {"method": "r²SCAN", "program": "our DFT code", "energy_above_hull_meV_per_atom": 7, "magnetic_order": "none"}, "run_times": {"this_property": ["Our DFT code, r²SCAN single point with Bader charges (8 atoms, 750 k-points): 57 s on 4 vCPUs (AMD EPYC)."]}}